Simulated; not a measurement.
{"formula": "MgZnSn2As4", "space_group": "I-4", "property": "point defect", "of": {"defect": "Li on Zn's site"}, "method": {"name": "r²SCAN+rVV10 supercell at one k-point, searched from several starting structures in PBEsol, corrected for its size, and set against HSE06's band edges", "program": "VASP 6.6.1, with our DFT code for the band edges and the permittivity, and pydefect 0.10.1 for the correction", "known_error": "Twenty-four acceptors' levels were 0.26 eV from measured ones on average, and mostly too deep; formation energies were 0.5 eV off for Schottky and Frenkel pairs, nearly all in halides, and a like calculation of neutral oxygen vacancies was 0.8 eV off."}, "notes": ["Charges from +1 to −1 were calculated, in a supercell of 48 atoms whose images lie 11.1 Å apart. There, at one mean-value k-point, away from Γ, VASP relaxed six defect structures with PBEsol, and then, with r²SCAN+rVV10, the best at each charge that the defect held. A relaxation stops, often at its first step in the second functional, once it is predicted to gain under 4 meV more in the first or 8 meV in the second, and that gain is counted. One that runs out of steps may have up to 50 meV left. The size correction (after Kumagai and Oba) uses a static permittivity of 13.6 to 14.1 by axis.", "Only the nearest neighbours are listed, so longer bonds may be left out."], "caution": "The crystal's structure or ground state is in some doubt; see the notes after the results.", "values": {"host_band_gap_eV": 0.97, "stable_charges": [0, -1], "transition_levels": [{"charges": "0/-1", "above_valence_band_eV": 0.02, "below_conduction_band_eV": 0.95, "kind": "shallow acceptor"}], "formation_energy_with_fermi_level_at_valence_band_top_eV": {"0": 0.9, "-1": 0.92}, "formation_energy_with_fermi_level_in_mid_gap_eV": 0.43, "growth_for_these_energies": {"favours_the_defect": "most", "chemical_potentials_from_elements_at_0_K_eV": {"Li": -1.23, "Zn": -0.79}, "in_equilibrium_with": ["the phases into which the crystal would decompose, in its place", "solid SnAs from the Materials Project", "solid SnAs₃ (structure by analogy)", "solid LiMgAs from the Materials Project"]}}, "structure": {"cell": {"a": 5.942, "c": 11.848}, "sites": [["Mg", "2a", 0, 0, 0], ["Zn", "2c", 0, 0.5, 0.25], ["Sn", "2b", 0, 0, 0.5], ["Sn", "2d", 0, 0.5, 0.75], ["As", "8g", 0.2376, 0.2593, 0.1288]], "relaxed_in": "r²SCAN+rVV10", "starting_structure": "a calculated one from the Open Quantum Materials Database"}, "ground_state": {"method": "r²SCAN+rVV10", "program": "our DFT code", "energy_above_hull_meV_per_atom": 8, "magnetic_order": "none"}, "notes_on_the_results": {"notes": ["Aligned by the mean electrostatic potential, HSE06's valence-band top lies 0.18 eV below r²SCAN+rVV10's, and its conduction-band bottom 0.17 eV above r²SCAN+rVV10's, whose gap is 0.62 eV with the supercell's settings. These values leave out spin–orbit coupling, which narrows the ground state's gap by 0.08 eV. Unless it is said below, a deep level stays put while those edges move, so its depth changes by that edge's shift.", "The level (0/−1) is shallow: no deeper state of its hole was found by a search that began in PBEsol, and a hydrogen-like model with a calculated band mass of 0.33 free-electron masses binds it by roughly 0.023 eV.", "At a charge of −1, it has 4 As at 2.47 Å, where Zn had 4 As at 2.47 Å.", "These energies put the crystal 8 meV per atom above its competing phases of other formulas, which is within the functional's error, so it is taken as level with them, which narrows the chemical potentials' range or fixes them.", "With the Fermi level less than 0.05 eV below the conduction-band bottom its energy is below zero, so it would form until it had pushed the Fermi level back.", "The remaining notes are on the crystal's structure and ground state.", "At its size, the gap in r²SCAN+rVV10 is typically 20 to 40% too narrow, by our tests, and can be under half the real one."]}, "run_times": {"this_property": ["Our DFT code, r²SCAN single point, 2 runs (8 atoms): 8 s (4×4×4 k-mesh) and 13 s (200 k-points) on 4 vCPUs.", "Our DFT code, r²SCAN single point with band energies, 3 runs (8 atoms): from 9 s (5×5×5 k-mesh, bands at 4 k-points) to 29 s (128 k-points, bands at 97 k-points) on 4 vCPUs (AMD EPYC), summing to 49 s.", "Our DFT code, HSE06 single point with band energies (8 atoms, 75 k-points, bands at 1 k-point): 51 s on 16 vCPUs (AMD EPYC).", "Our DFT code, r²SCAN DFPT Γ-point phonons, permittivity and Born charges with their ground state (8 atoms, 200 k-points, further k-points of its own for the field's response): 2.3 min on 16 vCPUs (AMD EPYC).", "pydefect, finite-size charge corrections, 5 runs: 2 s each on 4 vCPUs (AMD EPYC), summing to 10 s.", "Its runs, timed or not, include those on the perfect crystal, and any on an element, but not those behind its hull of competing phases."]}}